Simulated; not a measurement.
{"formula": "Ca3Zn2Si3", "space_group": "Cmcm", "property": "optical response and colour of a metal", "method": {"name": "r²SCAN", "program": "dft", "known_error": "In our tests on 21 metals, its reflectance near 633 nm missed the measured one by 4 percentage points in the median, but by 19 to 28 in copper, TiN and AuAl₂, and in an earlier test by 38 in VN."}, "notes": ["The spectrum is that of independent particles, without local fields or spin–orbit coupling. The free electrons' damping isn't calculated, but taken as 0.1 eV. The transitions between bands are smeared by 0.1 eV, and their lifetimes, which would smooth peaks and dips, are left out.", "A reflectance is a flat surface's at normal incidence, and the colour is that of its mirror reflection in daylight. They and ε are means over polarisations. The film is free-standing and has that mean ε, and the sunlight is AM1.5G. The sphere is far smaller than the wavelength, and a value for a range is a mean over photon energy.", "The lowest plasmon is taken as the first energy at which ε₁ rises through zero with an ε₂ under 2, or under 5 if that zero is sharp. The strongest peak of energy loss can lie far higher. Over 8 eV ε₁ often grazes zero, so the plasmon can be many eV wide, and another zero could have counted. Its energy hasn't been tested against measurement."], "structure": {"cell": {"a": 4.206, "b": 11.003, "c": 15.079}, "sites": [["Ca", "4c", 0, 0.0611, 0.25], ["Ca", "8f", 0, 0.3548, 0.0992], ["Zn", "8f", 0, 0.3558, 0.617], ["Si", "4c", 0, 0.7757, 0.25], ["Si", "8f", 0, 0.0766, 0.0537]], "relaxed_in": "r²SCAN", "starting_structure": "a calculated one from the Alexandria database"}, "values": {"unscreened_plasma_energy_of_free_electrons_eV": 2.5, "least_unscreened_plasma_energy_over_polarisations_eV": 1.58, "polarisation_of_plasmon_and_onset": "along a", "lowest_plasmon_eV": 13.58, "interband_onset_eV": null, "reflectance_percent": {"450 nm": 48, "550 nm": 47, "633 nm": 45, "650 nm": 44}, "permittivity_at_633_nm": {"ε1": 11, "ε2": 17}, "interband_ε2": {"0.5 eV": 14, "0.75 eV": 20, "1 eV": 16, "1.25 eV": 14, "1.5 eV": 12, "2 eV": 18, "3 eV": 12, "5 eV": 7.0}, "colour_CIELAB": {"L*": 74, "a*": -1, "b*": -1, "C*": 1}, "sunlight_absorbed_by_an_opaque_piece_percent": 54, "daylight_through_a_10_nm_film_percent": 25, "width_of_hyperbolic_range_eV": 0.13, "absorption_of_a_small_sphere_in_water_um2_per_um3": {"400 to 700 nm": 14, "700 to 1350 nm": 6.0}, "mean_interband_ε2_from_800_to_2500_nm": 15}, "ground_state": {"method": "r²SCAN", "program": "dft", "energy_above_hull_meV_per_atom": 69, "magnetic_order": "none"}, "notes_on_the_results": {"notes": ["The free electrons' plasma energy is 2.50 eV (3.3 along a, 1.6 along b and 2.3 along c). The plasmon is given for light polarised along a, where the crystal conducts best. That polarisation's ε₁ first rises through zero at 0.98 eV, but with an ε₂ of 18 that is too damped to count as a plasmon. The lowest zero that is sharp, or has little loss, is the plasmon at 13.58 eV.", "Up to 8 eV, the mean ε₂ of the transitions between bands has local peaks of 19 at 0.8 eV and 19 at 2.1 eV. For light polarised along a, the ε₂ of the transitions between bands is already over 1 at 0.3 eV, the lowest energy that is looked at, so no onset is given. A clear window, in which it stays under 1 just above the plasmon, is looked for only where the plasmon lies under 5 eV.", "At 633 nm, by axis, ε is 8.9 + 12i along a, 9.6 + 14i along b and 15 + 25i along c. Depending on the polarisation, it reflects 39% along a, 43% along b and 53% along c, a contrast of 14 points.", "Between 0.5 and 5 eV, a small sphere of it in water absorbs with its most prominent peak at 1.36 eV, where its cross-section for each volume is 7.8 μm² per μm³ and ε is 0.41 + 8.9i for the polarisation that absorbs most. By 5 eV that cross-section has risen further, to 73. The sphere's plasmon needs ε₁ near −3.5 and a small ε₂.", "From 0.34 eV to 0.47 eV the crystal is hyperbolic: ε₁ is negative for one polarisation and positive for another, and in both larger in size than ε₂. The loss matters least at 0.36 eV, where ε is −60 + 41i along a, 18 + 12i along b and −22 + 19i along c. Its lower end is set by the positive ε₁, and just beyond it ε is 13 + 13i along b. Its upper end is set by the negative ε₁, and just beyond it ε is −24 + 25i along a."]}, "run_times": {"this_property": ["r²SCAN single point with independent-particle optics (16 atoms, 160 k-points, 40-point k-mesh for the optics, 197 bands, k·p interpolation between the k-points): 4.0 min on 4 vCPUs (Intel Xeon)."]}}